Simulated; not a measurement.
{"formula": "InSb", "space_group": "F-43m", "property": "sound speeds, the Debye temperature, and rough estimates of the thermal conductivity", "method": {"name": "Christoffel's equation for sound, starting from the crystal as relaxed in r²SCAN", "program": "VASP 6.6.1", "run_in": "r²SCAN", "by_quantity": ["Debye temperature, longitudinal speed of sound, transverse speed of sound: r²SCAN, from the elastic constants"], "in_general": "The elastic constants, from strained cells in the ground state's own method, give the speeds and the Debye temperature. Cahill's model gives the conductivity of a glass, and Slack's formula a rough one for the crystal, with no scattering calculated and the anharmonicity guessed from Poisson's ratio. In our test on 51 measured crystals, with r²SCAN's elastic constants, Slack's was typically off by a factor of 2.6, either way. The ground state's own program gives the stresses. Our own scripts fit the elastic constants to them, and apply the published formulas."}, "values": {"longitudinal_sound_speed_of_a_polycrystal_in_km/s": 3.61, "shear_sound_speed_of_a_polycrystal_in_km/s": 2.01, "Debye_mean_of_the_sound_speeds_in_km/s": 2.22, "highest_sound_speed_in_any_direction_in_km/s": 3.84, "lowest_sound_speed_in_any_direction_in_km/s": 1.64, "acoustic_impedance_of_a_polycrystal_in_MRayl": 20.1, "Debye_temperature_from_the_elastic_constants_in_K": 201, "least_lattice_thermal_conductivity_at_300_K_by_Cahill's_model_in_W/(m_K)": 0.38, "lattice_thermal_conductivity_at_300_K_by_Slack's_formula_in_W/(m_K)": null}, "structure": {"cell": {"a": 6.558}, "sites": [["In", "4a", 0, 0, 0], ["Sb", "4c", 0.25, 0.25, 0.25]], "relaxed_in": "r²SCAN", "starting_structure": "a measured one from the Crystallography Open Database"}, "notes_on_the_results": {"notes": ["Sound, from the elastic constants by VASP's r²SCAN: in a polycrystal 3.61 km/s lengthwise and 2.01 in shear, from a bulk modulus of 42.7 GPa, a shear modulus of 22.5 GPa and a density of 5.57 g/cm³. Its acoustic impedance is 20.1 MRayl.", "The three waves' speeds in km/s are 3.35, 2.30 and 2.30 along a. Over all directions they range from 1.64 to 3.84.", "Debye temperature: 201 K, from a mean speed of 2.22 km/s, which is over the single crystal's directions and weights the slowest waves most.", "Cahill's model gives 0.38 W/(m K) at 300 K for the conductivity that its lattice would have as a glass, which is roughly the least that it could have.", "In r²SCAN it is a metal, whose electrons carry and scatter heat, so Slack's estimate is left out."]}, "run_times": {"this_calculation": ["The learned potential PET-OMat, finite-difference Hessian to precondition DFT's relaxation, 2 runs (2 atoms): 10 s each on 4 vCPUs (AMD EPYC).", "VASP, r²SCAN relaxation in a fixed cell for the elastic constants, 2 runs (2 atoms, 18×18×18 k-mesh, 3 steps): 13 min each on 16 vCPUs (AMD EPYC).", "Together these used 7.0 vCPU-hours."]}}